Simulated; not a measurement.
{"formula": "CaAg2P2", "space_group": "I4/mmm", "property": "Bader charges", "method": {"name": "r²SCAN, with Bader's analysis of the density", "program": "our DFT code", "known_error": "In our tests on over 100 crystals, our DFT code's and VASP's mean charges of an element differed by 0.01 e in the median, and by about 0.3 e at most, in perchlorates, where our DFT code's match a calculation with all the electrons."}, "notes": ["A Bader charge is not an oxidation state: in a salt it's usually smaller, and in an alloy it also counts how the atoms share the space.", "Our own script averages the atoms' charges, and gives any maximum of the density on a bond between two like atoms of a non-metal or metalloid to those atoms.", "Electrons between the atoms, as in an electride, count as an atom's unless the density has a maximum there."], "structure": {"cell": {"a": 4.171, "c": 10.971}, "sites": [["Ca", "2a", 0, 0, 0], ["Ag", "4d", 0, 0.5, 0.25], ["P", "4e", 0, 0, 0.3973]], "relaxed_in": "r²SCAN", "starting_structure": "a calculated one from the Alexandria database"}, "values": {"mean_charges_e": {"Ca": 1.47, "Ag": 0.05, "P": -0.78}, "mean_basin_volumes_Å3": {"Ca": 14.0, "Ag": 18.8, "P": 21.9}}, "ground_state": {"method": "r²SCAN", "program": "our DFT code", "energy_above_hull_meV_per_atom": 123, "magnetic_order": "none"}, "run_times": {"this_property": ["Our DFT code, r²SCAN single point with Bader charges (5 atoms, 864 k-points): 9 s on 4 vCPUs (AMD EPYC)."]}}